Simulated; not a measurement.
{"formula": "MgAg2ZnGa", "space_group": "P3m1", "property": "relaxed structure and formation energy", "method": {"name": "r²SCAN", "program": "dft", "known_error": "On alloys and other crystals with few anions or none in our tests, it missed measured formation enthalpies by 0.05 eV per atom and volumes by 1.5% on average. Its competing phases and elements may have used any of our builds. Put on one zero, their energies agreed within 0.13 meV per atom in nine of ten, but about one magnetic run in fifty ended in another state."}, "notes": ["A learned potential took the relaxation's first steps, and DFT finished it. No distortion of lower symmetry was looked for, except any that an order of spins or orbitals brings, so the crystal may be unstable against one.", "The hull is built from a list of measured and predicted phases of these elements, in the same method. Most of those were relaxed by a learned potential and then loosely by DFT, which in a few left the potential's cell as it was.", "In our tests the cohesive energies of 22 transition metals missed by 0.4 eV per atom on average, and a compound carries its elements' errors in proportion.", "The states at the Fermi level are averaged over about 0.1 eV.", "A label such as Ag1 counts that element's sites, in the structure's order.", "The formation energy is relative to hcp Mg, fcc Ag, hcp Zn and α-Ga.", "Our list of phases has no other structure of this formula, so none was compared."], "structure": {"cell": {"a": 4.5, "c": 5.22}, "sites": [["Mg", "1a", 0, 0, 0], ["Ag", "1b", "1/3", "2/3", 0.1428], ["Ag", "1c", "2/3", "1/3", 0.8442], ["Zn", "1b", "1/3", "2/3", 0.6334], ["Ga", "1c", "2/3", "1/3", 0.3564]], "relaxed_in": "r²SCAN", "before_relaxation": {"source": "a calculated one from the Alexandria database", "space_group": "P3m1", "cell": {"a": 4.58, "c": 5.26}, "sites": [["Mg", "1a", 0, 0, 0], ["Ag", "1b", "1/3", "2/3", 0.1418], ["Ag", "1c", "2/3", "1/3", 0.8479], ["Zn", "1b", "1/3", "2/3", 0.6342], ["Ga", "1c", "2/3", "1/3", 0.3579]]}}, "values": {"formation_energy_eV_per_atom": -0.046, "energy_above_hull_meV_per_atom": 69, "cohesive_energy_eV_per_atom": 2.4, "band_gap_eV": 0.0, "states_at_fermi_level_per_eV_per_atom": 0.25, "unenhanced_sommerfeld_coefficient_mJ_per_K2_per_mol_of_atoms": 0.58, "density_g_per_cm3": 6.8, "volume_Å3_per_atom": 18.31, "magnetic_order": "none", "dimensions_of_bonding": 3, "is_polar": true, "nearest_neighbours_Å": {"Ag–Ga": 2.55, "Ag–Zn": 2.56, "Mg–Ag": 2.7}, "neighbours": {"Mg": "6 Ag (3 at 2.70 and 3 at 2.72 Å), 3 Ga at 3.20 Å and 3 Zn at 3.23 Å", "Ag1": "2 Zn at 2.56 and 2.66 Å, 3 Mg at 2.70 Å, 3 Ga at 2.83 Å and 3 Ag at 3.03 Å", "Ag2": "2 Ga at 2.55 and 2.67 Å, 3 Mg at 2.72 Å, 3 Zn at 2.82 Å and 3 Ag at 3.03 Å", "Zn": "5 Ag (1 at 2.56, 1 at 2.66 and 3 at 2.82 Å), 3 Ga at 2.97 Å and 3 Mg at 3.23 Å", "Ga": "5 Ag (1 at 2.55, 1 at 2.67 and 3 at 2.83 Å), 3 Zn at 2.97 Å and 3 Mg at 3.20 Å"}, "lowest_mixture_of_other_formulas": [{"formula": "MgAg3", "space_group": "Cmcm", "share_of_atoms": 0.341, "formation_energy_eV_per_atom": -0.13, "structure_is_by_analogy": true}, {"formula": "Mg2Ga5", "space_group": "I4/mmm", "share_of_atoms": 0.28, "formation_energy_eV_per_atom": -0.137, "structure_is_from": "the Materials Project"}, {"formula": "Ag6Zn7", "space_group": "R-3m", "share_of_atoms": 0.275, "formation_energy_eV_per_atom": -0.052, "structure_is_from": "Alexandria"}, {"formula": "Mg2AgZn3", "space_group": "R-3m", "share_of_atoms": 0.104, "formation_energy_eV_per_atom": -0.176, "structure_is_from": "Alexandria"}], "energy_above_that_mixture_meV_per_atom": 69}, "notes_on_the_results": {"notes": ["No lower state came from starting with parallel spins."]}, "run_times": {"relaxation_and_ground_state": ["The learned potential PET-MAD, first guess at the structure, which DFT may not use (5 atoms): 9 s on 4 vCPUs (Intel Xeon).", "r²SCAN single point, 5 runs (5 atoms): from 8 s (5×5×5 k-mesh, spin-polarised) to 15 s (1,152 k-points) on 4 vCPUs (AMD EPYC), summing to 57 s.", "r²SCAN relaxation (5 atoms, 448 k-points, 4 steps): 14 s on 4 vCPUs (AMD EPYC).", "r²SCAN relaxation (5 atoms, 1,152 k-points, 5 steps): 12 s on 16 vCPUs (AMD EPYC).", "r²SCAN single point with band energies (5 atoms, 486 k-points, bands at 250 k-points): 21 s on 4 vCPUs (AMD EPYC).", "Together these used 9.9 vCPU-minutes."]}}